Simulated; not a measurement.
{"formula": "Co5Zn3", "space_group": "Cmmm", "property": "plasma frequency and Fermi velocity", "method": {"name": "r²SCAN", "program": "The DFT code and BoltzTraP2 26.3.1", "known_error": "In our tests on 28 metals, its plasma frequencies missed the measured ones by 13% in the median and were mostly too high, most of all in the magnets Fe and FeSn, at 1.7 and 2.6 times the measured."}, "notes": ["BoltzTraP2 interpolated the bands from 7056 irreducible k-points. The sums over the Fermi surface are at 300 K, without spin–orbit coupling. The plasma frequency is Drude's, unscreened. All electrons are taken to have one mean free path λ, which isn't calculated. Correlations that make electrons heavier are left out.", "These are the figures of the magnetic order that is given, and can change much with that order.", "The remaining notes are on the crystal's structure and ground state.", "r²SCAN puts the magnetic metals Cr, Fe and Co too low in energy beside many of their compounds, so one that has been made can seem unstable, most of all where that element is among its competing phases.", "r²SCAN can give a metal moments that are too large, or that the real one lacks, and can choose the wrong order."], "structure": {"cell": {"a": 7.472, "b": 6.98, "c": 3.61}, "sites": [["Co", "2a", 0, 0, 0], ["Co", "4e", 0.25, 0.25, 0], ["Co", "4h", 0.2432, 0, 0.5], ["Zn", "2b", 0.5, 0, 0], ["Zn", "4j", 0, 0.2476, 0.5]], "relaxed_in": "r²SCAN", "starting_structure": "a calculated one from the Alexandria database"}, "values": {"plasma_frequency_eV": 5.34, "rms_fermi_velocity_1e5_m_per_s": 5.35, "resistivity_times_mean_free_path_1e-16_ohm_m2": 12.5, "lowest_plasma_frequency_eV": 4.84, "highest_plasma_frequency_eV": 5.9, "resistivity_times_mean_free_path_along_best_axis_1e-16_ohm_m2": 11.3, "resistivity_times_mean_free_path_along_worst_axis_1e-16_ohm_m2": 13.7, "spin_polarisation_of_current_percent": 78}, "ground_state": {"method": "r²SCAN", "program": "dft", "energy_above_hull_meV_per_atom": 89, "magnetic_order": "ferromagnetic"}, "notes_on_the_results": {"notes": ["The plasma frequency is 5.90 eV along a, 5.22 along c and 4.84 along b, with a root mean square of 5.34.", "The resistivity times λ is 11.3 × 10⁻¹⁶ Ω m² along a, 12.8 along b and 13.7 along c, with a harmonic mean of 12.5.", "The mean plasma frequency is 5.04 eV for the majority spin and 1.75 eV for the minority spin, which add in squares. In these sums the two spins have 0.14 and 0.31 states per eV and atom, with root-mean-square velocities of 9.02 and 2.12 × 10⁵ m/s. With one relaxation time, the current's spin polarisation is 78%, in favour of the majority spin.", "The remaining notes are on the crystal's structure and ground state.", "The search of magnetic orders also led to another form, with space group Cmmm and 11.78 Å³ per atom, which is 18 meV per atom lower, and which the energy above the hull doesn't count."]}, "run_times": {"this_property": ["r²SCAN single point with band energies, 25 runs (8 atoms, 882 k-points, spin-polarised): from 14 s (bands at 360 k-points) to 33 s (bands at 588 k-points) on 16 vCPUs, summing to 9.2 min.", "BoltzTraP2, band interpolation and Boltzmann transport, 4 runs (8 atoms): from 29 s (13 bands, 142 irreducible k-points) to 62 s (15 bands, 2,477 irreducible k-points) on 4 vCPUs (AMD EPYC), summing to 2.8 min.", "BoltzTraP2, band interpolation and Boltzmann transport (8 atoms, 15 bands, 7,056 irreducible k-points): 6.1 min on 32 vCPUs (AMD EPYC).", "Together these used 5.9 vCPU-hours."]}}